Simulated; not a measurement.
{"formula": "Ba5AgIn2", "space_group": "I4/mcm", "property": "plasma frequency and Fermi velocity", "method": {"name": "r²SCAN", "program": "The DFT code and BoltzTraP2 26.3.1", "known_error": "In our tests on 28 metals, its plasma frequencies missed the measured ones by 13% in the median and were mostly too high, most of all in the magnets Fe and FeSn, at 1.7 and 2.6 times the measured."}, "notes": ["BoltzTraP2 interpolated the bands from 520 irreducible k-points. The sums over the Fermi surface are at 300 K, without spin–orbit coupling. The plasma frequency is Drude's, unscreened. All electrons are taken to have one mean free path λ, which isn't calculated. Correlations that make electrons heavier are left out.", "These are the figures of the magnetic order that is given, and can change much with that order."], "values": {"plasma_frequency_eV": 1.69, "rms_fermi_velocity_1e5_m_per_s": 2.29, "resistivity_times_mean_free_path_1e-16_ohm_m2": 42.0, "lowest_plasma_frequency_eV": 1.39, "highest_plasma_frequency_eV": 1.82, "resistivity_times_mean_free_path_along_best_axis_1e-16_ohm_m2": 37.6, "resistivity_times_mean_free_path_along_worst_axis_1e-16_ohm_m2": 54.9}, "structure": {"cell": {"a": 9.058, "c": 17.494}, "sites": [["Ba", "4c", 0, 0, 0], ["Ba", "16l", 0.1705, 0.6705, 0.1439], ["Ag", "4a", 0, 0, 0.25], ["In", "8h", 0.3839, 0.8839, 0]], "relaxed_in": "r²SCAN", "starting_structure": "a calculated one from the Alexandria database"}, "ground_state": {"method": "r²SCAN", "program": "dft", "energy_above_hull_meV_per_atom": null, "magnetic_order": "antiferromagnetic", "kind_of_order_is_decided_in_this_method": false}, "notes_on_the_results": {"notes": ["The plasma frequency is 1.82 eV in the ab plane and 1.39 along c, with a root mean square of 1.69. On their own k-mesh, these sums have 0.93 states per eV and atom at the Fermi level.", "The resistivity times λ is 37.6 × 10⁻¹⁶ Ω m² in the ab plane and 54.9 along c, with a harmonic mean of 42.0.", "The remaining notes are on the crystal's structure and ground state.", "The magnetic order is undecided, since the lowest states are too close to rank with confidence. Each spin is spread over several atoms or lies between them. The spin density's absolute value adds up to 1.01 μB per formula unit, and the moments within atomic spheres, without their signs, to 0.14. The state that counts as parallel spins has a net moment of 0.30 μB per formula unit, though part of that state's own spin density is opposed, so that its absolute value adds up to 1.25. DFT often gives a metal weak moments that the real one lacks, so this one's may not be real."]}, "run_times": {"this_property": ["r²SCAN single point with band energies, 3 runs (16 atoms, 147 k-points, spin-polarised): from 5.1 min (bands at 18 k-points) to 8.1 min (bands at 38 k-points) on 4 vCPUs (Intel Xeon), summing to 21 min.", "r²SCAN single point with band energies, 6 runs (16 atoms, 147 k-points, spin-polarised): from 3.7 min (bands at 210 k-points) to 15 min (bands at 520 k-points) on 16 vCPUs (Intel Xeon), summing to 50 min.", "BoltzTraP2, band interpolation and Boltzmann transport, 5 runs (16 atoms): from 3 s (22 bands, 18 irreducible k-points) to 9 s (24 bands, 520 irreducible k-points) on 4 vCPUs, summing to 24 s.", "Together these used 15 vCPU-hours."]}}